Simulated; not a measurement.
{"formula": "KNaPt(CN)4·3H2O", "space_group": "Cc", "property": "electric field gradients and quadrupole couplings", "method": {"name": "r²SCAN+rVV10", "program": "dft", "known_error": "In our tests on 74 crystals, 83 quadrupole couplings of various elements lay typically 10% from the measured ones, and within 25% four times in five, though small ones can be far off."}, "notes": ["The gradients are for atoms at rest. Vzz is the tensor's principal value of largest size. A coupling is the size of eQVzz/h, for the isotope's tabulated quadrupole moment Q (Stone, IAEA, INDC(NDS)-0833, 2021). A site's number counts its element's sites in the structure's order.", "Spin–orbit coupling is left out, which can move the gradients at and beside Pt. In our tests it moved some heavy elements' by next to nothing, and Bi's in Bi₂Se₃ by over half.", "Our tests had no ²H, and no ¹⁴N in a molecule. Where water or a CH₃, NH₃ or NH₄ group turns, a measured coupling is an average, and can be far smaller.", "The remaining notes are on the crystal's structure and ground state.", "In our tests on compounds of Rh, Ir, Pd, Pt or Au with oxygen or a halogen, the gap in r²SCAN+rVV10 was typically 30 to 50% narrower than HSE06's, which may itself be too wide.", "With spin–orbit coupling a gap in r²SCAN+rVV10 is usually too narrow, so it needn't be nearer the real one than the gap without."], "caution": "Some of these results are doubtful; see the notes after them.", "values": {"sites": {"K": {"Vzz_1e21_V_per_m2": -1.84, "asymmetry": 0.68, "isotope": "39K", "quadrupole_coupling_size_MHz": 2.69, "highest_NQR_line_MHz": 1.45}, "Na": {"Vzz_1e21_V_per_m2": 0.81, "asymmetry": 0.68, "Vzz_axis": "at 16° to its shortest bond (to O)", "isotope": "23Na", "quadrupole_coupling_size_MHz": 2.04, "highest_NQR_line_MHz": 1.1}, "Pt": {"Vzz_1e21_V_per_m2": null}, "C1": {"Vzz_1e21_V_per_m2": -5.55, "asymmetry": 0.03}, "C2": {"Vzz_1e21_V_per_m2": -5.66, "asymmetry": 0.01}, "C3": {"Vzz_1e21_V_per_m2": -5.45, "asymmetry": 0.03}, "C4": {"Vzz_1e21_V_per_m2": -5.5, "asymmetry": 0.02}, "O1": {"Vzz_1e21_V_per_m2": -14.7, "asymmetry": 0.8, "isotope": "17O", "quadrupole_coupling_size_MHz": 9.1, "highest_NQR_line_MHz": 2.49}, "O2": {"Vzz_1e21_V_per_m2": -12.9, "asymmetry": 0.88, "isotope": "17O", "quadrupole_coupling_size_MHz": 8.01, "highest_NQR_line_MHz": 2.16}, "O3": {"Vzz_1e21_V_per_m2": -13.9, "asymmetry": 0.84, "isotope": "17O", "quadrupole_coupling_size_MHz": 8.63, "highest_NQR_line_MHz": 2.34}, "N1": {"Vzz_1e21_V_per_m2": -6.81, "asymmetry": 0.01, "isotope": "14N", "quadrupole_coupling_size_MHz": 3.37, "highest_NQR_line_MHz": 2.54}, "N2": {"Vzz_1e21_V_per_m2": -7.2, "asymmetry": 0.02, "isotope": "14N", "quadrupole_coupling_size_MHz": 3.56, "highest_NQR_line_MHz": 2.68}, "N3": {"Vzz_1e21_V_per_m2": -6.95, "asymmetry": 0.04, "isotope": "14N", "quadrupole_coupling_size_MHz": 3.44, "highest_NQR_line_MHz": 2.61}, "N4": {"Vzz_1e21_V_per_m2": -7.01, "asymmetry": 0.02, "isotope": "14N", "quadrupole_coupling_size_MHz": 3.47, "highest_NQR_line_MHz": 2.62}, "H1": {"Vzz_1e21_V_per_m2": 4.12, "asymmetry": 0.11, "isotope": "2H", "quadrupole_coupling_size_MHz": 0.285, "highest_NQR_line_MHz": 0.221}, "H2": {"Vzz_1e21_V_per_m2": 3.83, "asymmetry": 0.11, "isotope": "2H", "quadrupole_coupling_size_MHz": 0.265, "highest_NQR_line_MHz": 0.206}, "H3": {"Vzz_1e21_V_per_m2": 3.57, "asymmetry": 0.11, "isotope": "2H", "quadrupole_coupling_size_MHz": 0.247, "highest_NQR_line_MHz": 0.192}, "H4": {"Vzz_1e21_V_per_m2": 3.54, "asymmetry": 0.1, "isotope": "2H", "quadrupole_coupling_size_MHz": 0.244, "highest_NQR_line_MHz": 0.19}, "H5": {"Vzz_1e21_V_per_m2": 3.42, "asymmetry": 0.13, "isotope": "2H", "quadrupole_coupling_size_MHz": 0.236, "highest_NQR_line_MHz": 0.185}, "H6": {"Vzz_1e21_V_per_m2": 4.18, "asymmetry": 0.09, "isotope": "2H", "quadrupole_coupling_size_MHz": 0.289, "highest_NQR_line_MHz": 0.224}}}, "structure": {"cell": {"a": 12.729, "b": 13.58, "c": 6.257, "beta": 113.92}, "sites": [["K", "4a", 0.0077, 0.2441, -0.0006], ["Na", "4a", 0.2371, 0.4073, 0.4663], ["Pt", "4a", 0.2763, 0.0032, 0.4937], ["C", "4a", 0.114, 0.0399, 0.8462], ["C", "4a", 0.2293, 0.1433, 0.4548], ["C", "4a", 0.3261, 0.1359, 0.0238], ["C", "4a", 0.4388, 0.0453, 0.6524], ["O", "4a", 0.1278, 0.3319, 0.7497], ["O", "4a", 0.2782, 0.4348, 0.1378], ["O", "4a", 0.412, 0.3548, 0.7601], ["N", "4a", 0.0188, 0.0661, 0.7641], ["N", "4a", 0.0335, 0.4291, 0.2503], ["N", "4a", 0.2047, 0.2263, 0.4321], ["N", "4a", 0.3569, 0.2171, 0.0351], ["H", "4a", 0.0677, 0.3678, 0.6269], ["H", "4a", 0.1509, 0.2806, 0.6688], ["H", "4a", 0.235, 0.3915, 0.0067], ["H", "4a", 0.3591, 0.4268, 0.1667], ["H", "4a", 0.3964, 0.3082, 0.8634], ["H", "4a", 0.4608, 0.4042, 0.8647]], "relaxed_in": "r²SCAN+rVV10", "starting_structure": "a measured one from the Crystallography Open Database"}, "ground_state": {"method": "r²SCAN+rVV10", "program": "dft", "energy_above_hull_meV_per_atom": 133, "magnetic_order": "none"}, "notes_on_the_results": {"notes": ["In 10²¹ V/m², Vzz comes out as +47.3 (asymmetry 0.02) at Pt. That isn't given as a value, since it's what is left of large parts that cancel, on which our codes have disagreed.", "Where the asymmetry is near 1, Vzz's sign and axis say little.", "The remaining notes are on the crystal's structure and ground state.", "Its volume ends 6% smaller than in the measured structure from which it began."]}, "run_times": {"this_property": ["r²SCAN+rVV10 single point with electric field gradients (40 atoms, 90 k-points): 21 s on 16 vCPUs (AMD EPYC)."]}}